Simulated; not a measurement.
{"formula": "HgBeSe2", "space_group": "Pna2_1", "property": "point defect", "of": {"defect": "Hg on Se's site", "site_is_one_of": [["Se", "4a", 0.0536, 0.5962, 0.6653], ["Se", "4a", 0.1103, 0.1527, 0.5978]]}, "method": {"name": "HSE06 supercell at one k-point, with the atoms held where r²SCAN left them after a search in PBEsol, and corrected for its size", "program": "VASP 6.6.1, with our DFT code for the band gap and the permittivities, and pydefect 0.10.1 for the correction"}, "notes": ["Charges from +2 to −4 were calculated, in a supercell of 48 atoms whose images lie 9.5 Å apart. There, at one mean-value k-point, away from Γ, VASP relaxed 26 defect structures with PBEsol, and then, with r²SCAN, the best at each charge that the defect held. A relaxation stops, often at its first step in the second functional, once it is predicted to gain under 4 meV more in the first or 8 meV in the second, and that gain is counted. One that runs out of steps may have up to 50 meV left. The size correction (after Kumagai and Oba) uses a static permittivity of 13.3 to 14.6 by axis.", "Only the nearest neighbours are listed, so longer bonds may be left out.", "The remaining notes are on the crystal's structure and ground state.", "The gap in r²SCAN is typically 20 to 30% too narrow, by our tests.", "With spin–orbit coupling a gap in r²SCAN is usually too narrow, so it needn't be nearer the real one than the gap without."], "caution": "Some of these results are doubtful; see the notes after them.", "structure": {"cell": {"a": 6.797, "b": 8.027, "c": 6.567}, "sites": [["Hg", "4a", 0.0879, 0.1249, 0], ["Be", "4a", 0.0712, 0.6256, 0.0068], ["Se", "4a", 0.0536, 0.5962, 0.6653], ["Se", "4a", 0.1103, 0.1527, 0.5978]], "relaxed_in": "r²SCAN", "starting_structure": "a calculated one from the Alexandria database"}, "values": {"host_band_gap_eV": 1.92, "stable_charges": [2, 0], "further_charges_may_be_stable": true, "transition_levels": [{"charges": "+2/0", "above_valence_band_eV": 1.5, "below_conduction_band_eV": 0.42}]}, "ground_state": {"method": "r²SCAN", "program": "our DFT code", "energy_above_hull_meV_per_atom": 30, "magnetic_order": "none"}, "notes_on_the_results": {"notes": ["VASP then ran HSE06 on six of the defect's structures and on the perfect cell, with the atoms held. Those are the states that were stable in r²SCAN or might become so, and the hybrid hasn't tested any other charge. The valence-band top is the perfect cell's highest level, moved by r²SCAN's step from its k-point to the true top, and the gap of 1.9 eV is HSE06's by our DFT code. These values leave out spin–orbit coupling, which narrows the ground state's gap by 0.10 eV.", "As the Fermi level rises through the gap, the defect's charge goes from +2 to 0. (+2/0) lies 1.50 eV above the valence-band top and 0.42 eV below the conduction-band bottom. It takes more than one electron at once, but there the charge +1 lies 0.04 eV higher, so near that a negative U isn't shown. No negative state was found to be stable in the gap (though the crossing (0/−1) lies only 0.08 eV inside the conduction band).", "Counting from the valence-band top, the study from r²SCAN's energies, in the same gap, has (+2/+1) at 1.27 eV; (+1/0) at 1.42 eV; (0/−1) at 1.90 eV. That study's energy at a charge of +1 isn't plain r²SCAN's, whose self-interaction tends to spread a carrier. The trapped electron's energy is taken from its orbital, as calculated in the same structure without that carrier. Not all of that study's levels are settled.", "At a charge of 0, it has 2 Be at 2.51 to 2.89 Å, 2 Hg at 2.78 to 2.84 Å and 1 Se at 3.05 Å, where Se had 2 Be at 2.25 Å and 2 Hg at 2.66 to 2.68 Å, and lies 1.0 Å off the site, and one Hg atom has moved 1.5 Å off its site. At a charge of +2, it has 2 Be at 2.67 to 2.70 Å and 2 Hg at 3.11 to 3.22 Å, where Se had 2 Be at 2.25 Å and 2 Hg at 2.66 to 2.68 Å.", "With self-interaction taken out, the study in r²SCAN traps an electron 0.65 eV from the conduction-band bottom, at a charge of +1. Methods can differ by half an eV or more on such a carrier, even on one structure.", "It didn't settle on every site, so a lower one may have been missed."], "on_the_method": {"known_error": "This sort of defect wasn't checked systematically, but donors' levels deeper than 0.1 eV were 0.3 eV from measured ones on average, and anion vacancies' 0.5 eV."}}, "run_times": {"this_property": ["Our DFT code, r²SCAN single point (16 atoms, 36 k-points): 16 s on 4 vCPUs (AMD EPYC).", "Our DFT code, HSE06 single point (16 atoms, 54 k-points): 5.3 min on 16 vCPUs (Intel Xeon).", "Our DFT code, r²SCAN single point with band energies (16 atoms, 54 k-points, bands at 4 k-points): 27 s on 4 vCPUs (AMD EPYC).", "Our DFT code, r²SCAN DFPT Γ-point phonons, permittivity and Born charges with their ground state (16 atoms, 72 k-points, further k-points of its own for the field's response): 3.0 min on 16 vCPUs (AMD EPYC).", "pydefect, finite-size charge corrections, 39 runs: 2 to 6 s each on 4 vCPUs (AMD EPYC), summing to 1.8 min.", "Its runs, timed or not, include those on the perfect crystal, and the semilocal search for the defect's structures."]}}